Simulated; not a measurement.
{"formula": "In2SnBi", "space_group": "P4mm", "property": "orbital make-up of the electronic states", "method": {"name": "r²SCAN+rVV10, with Löwdin's projections of the states", "program": "our DFT code", "known_error": "In our tests on 61 crystals, our DFT code and VASP agreed within 0.05 eV on a centre and 1 point on a share nine times in ten, but another choice of orbitals often changes a share by 10 to 60% of itself, and typically moves a centre by 0.1 eV, or by 0.3 for an early metal's d and 0.7 for a metal's p."}, "notes": ["Our DFT code projects the states on free atoms' orbitals, made orthogonal by Löwdin's method, and our own script averages over energy, so counts and shares are approximate.", "A shell's centre is the mean energy of the middle 80% of its filled states, over all its element's atoms, and its marks are the means around their 10% and 90% points. Its count includes its share of the bonds, so a formally empty shell has one too.", "Energies are from the Fermi level, and states are counted down to −17 eV. A shell may have gaps between its marks, so its centre is a mean and needn't be a level. Weight in a distant band can pull a mark far out, and the centre too.", "Densities of states are of both spins, and are converged to about 5%, except beside narrow peaks and in dips. Those at the Fermi level are averaged over about 0.1 eV, so beside a steep edge they take in its tail.", "The rest of the states lies in shells that aren't named, such as most elements' outer s, or in no orbital, as between the atoms.", "These states are calculated without spin–orbit coupling, which would split Bi 6p, In 5p and Sn 5p."], "structure": {"cell": {"a": 3.29, "c": 10.227}, "sites": [["In", "1a", 0, 0, 0], ["In", "1b", 0.5, 0.5, 0.2395], ["Sn", "1a", 0, 0, 0.4732], ["Bi", "1b", 0.5, 0.5, 0.7438]], "relaxed_in": "r²SCAN+rVV10", "starting_structure": "a calculated one, made by putting other elements into a structure from the Materials Project or the Crystallography Open Database and relaxing it with the learned potential PET-OMat"}, "values": {"filled_shells": {"In 5s": {"electrons_per_atom": 1.4, "centre_eV": -4.45, "lower_mark_eV": -8.3, "upper_mark_eV": -1.0}, "In 5p": {"electrons_per_atom": 1.7, "centre_eV": -3.83, "lower_mark_eV": null, "upper_mark_eV": -0.6}, "Sn 5s": {"electrons_per_atom": 1.7, "centre_eV": -6.47, "lower_mark_eV": -9.5, "upper_mark_eV": -1.8}, "Sn 5p": {"electrons_per_atom": 2.2, "centre_eV": -3.14, "lower_mark_eV": -8.2, "upper_mark_eV": -0.5}, "Bi 6s": {"electrons_per_atom": 1.9, "centre_eV": -10.71, "lower_mark_eV": -12.7, "upper_mark_eV": -5.0}, "Bi 6p": {"electrons_per_atom": 3.0, "centre_eV": -2.84, "lower_mark_eV": -7.4, "upper_mark_eV": -0.5}}, "states_at_the_fermi_level_per_eV_per_atom": 0.51, "mean_states_per_eV_per_atom_in_ranges_from_the_fermi_level": {"−1.5 to 0 eV": 0.48, "−0.3 to 0 eV": 0.52, "0 to 0.3 eV": 0.48, "0 to 1.5 eV": 0.52}, "shares_at_the_fermi_level_percent": {"In 5p": 29, "Bi 6p": 27, "Sn 5p": 22, "In 5s": 13, "Sn 5s": 4, "Bi 6s": 2, "the rest": 3}, "states_at_the_fermi_level_per_eV_per_atom_of_its_element": {"In 5s": 0.13, "In 5p": 0.3, "Sn 5s": 0.085, "Sn 5p": 0.46, "Bi 6s": 0.033, "Bi 6p": 0.54}}, "ground_state": {"method": "r²SCAN+rVV10", "program": "our DFT code", "energy_above_hull_meV_per_atom": 122, "magnetic_order": "none"}, "notes_on_the_results": {"notes": ["Part of In 5p lies far down, among the s bands, which pull its lower mark down to −9.0 eV, so that isn't given as a value.", "Within 1.5 eV of the Fermi level the density of states, per eV and atom and averaged over about 0.1 eV, is highest (0.61) at +1.05 eV. Within 1.5 eV of the Fermi level it is lowest (0.40) at −1.20 eV."]}, "run_times": {"this_property": ["Our DFT code, r²SCAN+rVV10 single point with density of states (4 atoms, 484 k-points, 2,800-point k-mesh for the density of states): 47 s on 4 vCPUs (AMD EPYC)."]}}